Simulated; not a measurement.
{"formula": "Cu3NiCl8", "space_group": "C2/m", "property": "relaxed structure and formation energy", "method": {"name": "r²SCAN+U+rVV10 (U = 2.4 eV on Ni)", "program": "dft", "known_error": "On oxides and halides with a U in our tests, it missed measured formation enthalpies by 0.03 eV per atom and volumes by 2% on average. Its competing phases and elements may have used any of our builds. Put on one zero, their energies agreed within 0.13 meV per atom in nine of ten, but about one magnetic run in fifty ended in another state."}, "notes": ["A learned potential took the relaxation's first steps, and DFT finished it. No distortion of lower symmetry was looked for, except any that an order of spins or orbitals brings, so the crystal may be unstable against one.", "The hull is built from a list of measured and predicted phases of these elements, in the same method. Most of those were relaxed by a learned potential and then loosely by DFT, which in a few left the potential's cell as it was.", "The energies of the metals with a U, and of O₂, F₂ and Cl₂, each have a shift that is fitted to measured formation enthalpies.", "A label such as Cu1 counts that element's sites, in the structure's order.", "The formation energy is relative to fcc Cu, Ni's fitted energy and Cl₂'s fitted energy.", "Our list of phases has no other structure of this formula, so none was compared.", "r²SCAN binds monovalent Cu in halides too weakly against divalent Cu and the metal, by 0.3 to 0.5 eV for each Cu atom in our tests against measurement. So it makes the real CuCl, CuBr and CuI unstable, and halides with less Cu too stable.", "Its gap is called direct or indirect in the zone of the magnetic cell, which is twice as large as the crystal's primitive cell and folds its bands.", "r²SCAN+U+rVV10 can choose the wrong magnetic order, or give one to a crystal that really has none."], "caution": "Some of these results are doubtful; see the notes after them.", "structure": {"cell": {"a": 12.894, "b": 6.689, "c": 6.805, "beta": 123.08}, "sites": [["Cu", "2a", 0, 0, 0], ["Cu", "4e", 0.25, 0.25, 0], ["Ni", "2b", 0, 0.5, 0], ["Cl", "4i", 0.261, 0, 0.2376], ["Cl", "4i", 0.2669, 0, 0.7797], ["Cl", "8j", 0.0058, 0.2421, 0.2422]], "relaxed_in": "r²SCAN+U+rVV10 (U = 2.4 eV on Ni)", "before_relaxation": {"source": "a calculated one from the Alexandria database", "space_group": "C2/m", "cell": {"a": 13.546, "b": 6.708, "c": 7.15, "beta": 120.33}, "sites": [["Cu", "2a", 0, 0, 0], ["Cu", "4e", 0.25, 0.25, 0], ["Ni", "2b", 0, 0.5, 0], ["Cl", "4i", 0.2553, 0, 0.2197], ["Cl", "4i", 0.2857, 0, 0.8073], ["Cl", "8j", 0.0034, 0.2441, 0.2259]]}}, "values": {"formation_energy_eV_per_atom": -0.79, "energy_above_hull_meV_per_atom": 17, "band_gap_eV": 0.59, "gap_is_direct": false, "least_direct_gap_eV": 0.84, "density_g_per_cm3": 3.6, "volume_Å3_per_atom": 20.49, "magnetic_order": "antiferromagnetic", "kind_of_order_is_decided_in_this_method": true, "net_moment_μB_per_formula_unit": 0.0, "dimensions_of_bonding": 2, "is_polar": false, "nearest_neighbours_Å": {"Cu–Cl": 2.28, "Ni–Cl": 2.36}, "neighbours": {"Cu1": "6 Cl (4 at 2.28 and 2 at 2.83 Å) [CuCl₆ octahedron, uneven bonds]", "Cu2": "6 Cl (2 at 2.28, 2 at 2.33 and 2 at 2.77 Å) [CuCl₆ octahedron, uneven bonds, angles 84 to 96°]", "Ni": "6 Cl (4 at 2.36 and 2 at 2.52 Å) [NiCl₆ octahedron, angles 86 to 94°]", "Cl1": "3 Cu (2 at 2.28 and 1 at 2.83 Å, the nearest two 95° apart)", "Cl2": "2 Cu at 2.33 Å and 1 Ni at 2.52 Å", "Cl3": "2 Cu at 2.28 and 2.77 Å and 1 Ni at 2.36 Å"}, "shortest_distances_of_other_pairs_Å": {"Cu–Cu": 3.34, "Cu–Ni": 3.34}, "lowest_mixture_of_other_formulas": [{"formula": "CuCl2", "space_group": "C2/m", "share_of_atoms": 0.75, "formation_energy_eV_per_atom": -0.73, "structure_is_from": "the Materials Project"}, {"formula": "NiCl2", "space_group": "R-3m", "share_of_atoms": 0.25, "formation_energy_eV_per_atom": -1.039, "structure_is_from": "the Materials Project"}], "energy_above_that_mixture_meV_per_atom": 17}, "notes_on_the_results": {"notes": ["Through its 6 Cl, each Cu shares edges with 4 Cu and 2 Ni. Through its 6 Cl, Ni shares edges with 6 Cu.", "The strongest bonds, judged by their lengths, form layers, and the shortest contact between those is Cl–Cl at 3.59 Å.", "Occupations of the d shells' natural orbitals, out of 1 for each spin, with U = 2.4 eV on Ni: Ni, majority 1.00 × 5 and minority 1.00 × 2, 0.99, 0.21, 0.15.", "The crystal has moments on Cu, which has no U, and in our tests on such compounds the gap in r²SCAN+U+rVV10 was typically a third of HSE06's."]}, "run_times": {"relaxation_and_ground_state": ["The learned potential PET-OMat, first guess at the structure, which DFT may not use (12 atoms): 8 s on 4 vCPUs (AMD EPYC).", "r²SCAN+U+rVV10 single point, 8 runs (12 atoms): from 11 s (48 k-points, light settings) to 20 s (32 k-points, spin-polarised) on 4 vCPUs (Intel Xeon), summing to 2.1 min.", "r²SCAN+U+rVV10 single point, 31 runs (spin-polarised): from 6 s (12 atoms, 4×4×4 k-mesh, light settings) to 51 s (24 atoms, 64 k-points, light settings) on 16 vCPUs, summing to 8.0 min.", "r²SCAN+U+rVV10 search for the lowest filling of the orbitals (12 atoms, 16 k-points, spin-polarised, light settings): 1.8 min on 4 vCPUs (Intel Xeon).", "r²SCAN+U+rVV10 relaxation, 5 runs (spin-polarised): from 11 s (12 atoms, 72 k-points, 2 steps) to 48 s (24 atoms, 98 k-points, 5 steps) on 16 vCPUs (Intel Xeon), summing to 2.5 min.", "r²SCAN+U+rVV10 single point with band energies, 3 runs (24 atoms, 98 k-points, spin-polarised): from 61 s (bands at 15 k-points) to 1.9 min (bands at 99 k-points) on 16 vCPUs (Intel Xeon), summing to 4.4 min.", "Together these used 4.2 vCPU-hours."]}}